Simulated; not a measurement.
{"film": "amorphous InGaZnO₄ (cooled at 270 K/ps)", "defect": "one H in an oxygen vacancy", "method": "Plane-wave PAW DFT in VASP 6.6.1, with the potentials In_d, Ga_d_GW, Zn, O and H, at 450 eV, in a periodic amorphous cell of about 72 metal atoms, made self-consistent at the one k-point (¼, ¼, ¼). Each run begins with a rough one in PBEsol, which in a charged cell gives a BRMIX warning, as it starts from neutral atoms. Every run is a single point at a structure that r²SCAN relaxed in our DFT code, in a cell that a learned potential had quenched. A defect's structure is a minimum from a search about one site. It needn't be the lowest there, nor its charge the stable one. The cell has one defect for about 100 O, and a uniform background cancels any charge. Its O are matched to the perfect film's by the least movement, which also names any vacant site, and a distance from the defect is from the nearest of that site and its H. r²SCAN and LAK are meta-GGAs, and HSE06 is a screened hybrid. A shift is a core electron's binding energy, as XPS sees it, less its element's mean in the perfect cell. An initial-state shift has no hole, and is that of the depth of r²SCAN's 1s level, for the metals too. A shift with the hole comes from the cost in total energy of taking an electron from one atom's O 1s, In 3d, Ga 2p or Zn 2p shell and out of the cell, while the valence electrons relax, without spin, and the atoms and the other core electrons are held. That cost less the 1s level's depth is set against its mean over eight O, or two atoms of that metal, drawn at random from the perfect cell, and the difference is added to the initial-state shift. A defect's cell is aligned with the perfect one on the levels of the half of the atoms that lie furthest from the defect. The atoms described are any hydroxyl's O, the nearest metal to any H on metal and, where electrons are trapped, the nearby metal or pair of metals whose spheres gain most s electrons in r²SCAN. Beside an H, those must also match the metals that hold the electrons in our DFT code. If that leaves no O or no metal, the most changed one is added, which is that within 4 Å whose 1s level the defect moves most, up or down. In, Ga and Zn count as bonded to O within 2.65, 2.35 and 2.5 Å, and to H within 2.45, 2.2 and 2.25, and H to O within 1.3.", "film's_making": "The film is modelled by 8 cubic, periodic and stoichiometric cells of 168 atoms, with no surface and no hydrogen of their own. A learned potential cooled each from a melt, at 270 K/ps from 1,900 to 700 K, at no pressure. r²SCAN relaxed the cells to zero pressure, though a cube keeps a shear stress of about 1 GPa, and aged them: it put a vacancy (neutral, and +2) or a proton at each O, or a hydride beside each metal atom, relaxed, undid that and relaxed again, and kept any form that was over 0.04 eV lower with no O–O or metal–metal bond. A wider search can still find lower ones. A sputtered or ALD film isn't made so, and its structure may differ.", "known_errors": "An initial-state shift can have the wrong sign beside a defect: in our first 450 or so defects, r²SCAN's hole added 0.4 to 1.0 eV at a hydroxyl, and took 0.3 to 1.0 eV from a metal with trapped electrons, 0.2 ± 0.1 from a hydride's metal and 0.1 ± 0.2 from an O beside a vacancy. Beside a charged defect that was alone, with no free carriers, the shifts would be roughly 0.2 eV higher for each positive charge and lower for each negative one, which can be 100% of them, and that isn't added. The few drawn atoms leave the zero of the shifts with a hole unsure by about 0.04 eV, or 8% of a shift of 0.5 eV. In five defects' cells, a cutoff of 600 eV or four k-points moved r²SCAN's shifts by at most 0.01 eV, or 2% of their mean size. Between gases, such shifts were within about 5% of those of PySCF with all electrons, though each metal had only two or three gases. No larger cell was tried, and no second code has repeated a film.", "lab_check": "Against hydroxyls' measured O 1s shifts in eight crystalline hydroxides and oxyhydroxides, r²SCAN's were 14% (0.16 eV) off on average, mostly too small, which passes our bar of 25%. LAK's and HSE06's were 12% off. In amorphous InGaZnO₄, ZnGa₂O₄ and ZnAl₂O₄, seven separations of O 1s from a metal's line, less the same in that metal's own oxide, were 92% (0.23 eV) off in r²SCAN, which misses that bar, though the sources themselves scatter by 0.1 to 0.3 eV. The shifts of metal–metal bonds in GaSe and InSe had the right sign and were 33% too small, but are too few for a test. No shift at a vacancy or a hydride was checked.", "series": "XPS shifts: single H atoms in oxygen vacancies in amorphous InGaZnO₄ (cooled at 270 K/ps)", "cell": {"name": "cell 8, site 156", "atoms_with_no_defect": "In24 Ga24 Zn24 O96", "side_Å": 12.96, "film's_density_g/cm³": 5.75}, "charge": "+1", "hydrogen_is": "H on metal", "metals_about_the_vacant_site_in_the_perfect_film": "In2Zn2", "atoms_within_4_Å_of_the_defect_or_described_below,_by_their_numbers_in_this_cell,_xyz_in_Å": "the vacant site: 0.24 0.01 -0.29; H 167: 0.00 0.00 0.00; Zn 67: 0.34 -1.27 1.01; Zn 55: -1.42 -0.20 -0.94; O 103: 2.65 -0.15 -1.03; O 139: -0.95 2.39 0.27; O 130: -0.56 -1.00 -2.54; In 6: 0.89 2.52 -0.80; In 16: 1.36 -1.74 -1.98; O 119: -2.64 -0.29 0.58; Ga 24: -1.95 1.29 1.42; O 73: 0.56 -2.73 -0.32; Ga 35: 2.86 0.34 0.74; O 111: 0.63 1.63 -2.61; O 140: 2.04 -0.93 1.77; O 110: 2.26 2.06 0.68; O 127: -0.99 0.73 2.86; O 165: -0.97 -2.11 2.22; O 145: -2.36 0.90 -2.31; Ga 41: -0.82 0.78 -3.54; Zn 50: -2.71 -2.51 1.12", "atoms": [{"line": "O 1s of atom 73", "is": "the most changed O within 4 Å", "neighbours_(and_how_many_O_each_metal_has)": "Ga at 1.85 Å (5 O), Zn at 1.99 Å (3 O), In at 2.10 Å (6 O)", "from_the_defect_Å": 2.76, "in_the_perfect_film": "Ga at 1.82 Å (5 O), Zn at 2.03 Å (4 O), In at 2.11 Å (6 O)", "moved_from_there_Å": 0.08, "initial-state_shift_in_r²SCAN_eV": -0.16, "of_which_the_change_from_the_perfect_film_eV": 0.35, "shift_with_the_hole_eV": {"r²SCAN": -0.05, "LAK": -0.06, "HSE06": -0.08}}, {"line": "Zn 2p of atom 67", "is": "the nearest metal to an H on metal", "neighbours": "O at 1.89, 1.97 and 1.99 Å; H at 1.66 Å; nearest metal Zn at 2.84 Å", "from_the_defect_Å": 1.66, "in_the_perfect_film": "O at 1.89, 1.93, 1.95 and 2.03 Å; nearest metal In at 3.04 Å", "moved_from_there_Å": 0.17, "initial-state_shift_in_r²SCAN_eV": 0.17, "of_which_the_change_from_the_perfect_film_eV": 0.7, "shift_with_the_hole_eV": {"r²SCAN": -0.16, "LAK": -0.22, "HSE06": -0.17}}], "other_atoms_within_4_Å": {"columns": "the atom (and its neighbours), its distance from the defect in Å, its initial-state shift in r²SCAN, and the change in that from the perfect film, in eV", "rows": ["Zn 55 (3 O and 1 H, was 4 O) 1.71 0.63 0.68", "O 103 (InGa2) 2.52 0.08 0.05", "O 139 (InGaZn) 2.58 0.00 0.17", "O 130 (In2GaZn) 2.59 -0.03 0.24", "In 6 (5 O) 2.64 0.43 0.49", "In 16 (6 O) 2.68 0.15 0.16", "O 119 (GaZn3) 2.72 0.28 0.02", "Ga 24 (4 O) 2.74 0.00 0.01", "Ga 35 (4 O) 2.83 -0.23 -0.01", "O 111 (InGaZn) 2.85 -0.44 0.19", "O 140 (Ga2Zn) 2.86 -0.58 0.00", "O 110 (InGaZn) 3.03 0.26 0.21", "O 127 (Ga2Zn) 3.11 -0.12 -0.05", "O 165 (Ga2Zn2) 3.21 0.81 0.00", "O 145 (In2GaZn) 3.41 0.06 0.09", "Ga 41 (6 O) 3.51 -0.37 0.15", "Zn 50 (5 O) 3.86 0.17 -0.03"]}, "initial-state_shifts_in_r²SCAN_of_the_cell's_95_O": {"mean_change_from_the_perfect_film_of_the_11_within_4_Å_eV": 0.12, "greatest_eV": {"here": 1.05, "at_the_same_sites_in_the_perfect_film": 0.92}, "number_over_+0.8_eV": {"here": 5, "at_the_same_sites_in_the_perfect_film": 5}}, "rough_addition_to_the_shifts_beside_the_defect_if_it_were_alone,_with_no_background_or_free_carriers,_as_a_point_charge_in_the_film's_calculated_static_permittivity_eV": 0.21, "mean_seconds_for_one_hole_on_16_vCPUs,_with_the_last_two_starting_from_r²SCAN's_orbitals": {"the start in PBEsol": 205, "r²SCAN": 370, "LAK": 509, "HSE06": 2402}, "run_times": ["r²SCAN ground state, with core levels and field gradients, in VASP, 2 runs (168 atoms): 765 to 768 s each on 16 vCPUs (AMD EPYC, Intel Xeon).", "single points with a core hole in r²SCAN, then LAK, then HSE06, in VASP, 2 runs (168 atoms): 2,982 to 3,994 s each on 16 vCPUs (AMD EPYC, Intel Xeon).", "LAK ground state, with core levels and field gradients, in VASP (168 atoms): 699 s on 16 vCPUs (Intel Xeon).", "HSE06 ground state, with core levels and field gradients, in VASP (168 atoms): 3,048 s on 16 vCPUs (AMD EPYC)."]}